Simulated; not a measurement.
{"molecule": "MoCp2(OH)", "what": "How bis(cyclopentadienyl)(hydroxo)molybdenum ionises, takes up an electron and breaks into ions, in the gas", "formula": "C10H11MoO", "ligands": {"Cp": "cyclopentadienyl", "OH": "hydroxo"}, "about": "Each species is calculated as one molecule in vacuum, in its lowest form found. Molecules are chosen to fill series, and some have never been made.", "series": ["The ions of Mo(OH)X2, in the gas", "The ions of MoCp2X, in the gas", "The ions of MoCpₙ(OH), in the gas", "The ions of MoCp₃₋ₙ(OH)ₙ, in the gas", "The ions of MoCp2(OH)ₙ, in the gas", "Ions by the loss of X from Mo(OH)X2, in the gas", "Ions by the loss of Cp from MoCp2X, in the gas", "Ions by the loss of Cp from MoCp2(OH)ₙ, in the gas", "Ions by the loss of OH from Mo(OH)X2, in the gas", "Ions by the loss of X from MoCp2X, in the gas", "Ions by the loss of OH from MoCpₙ(OH), in the gas", "Ions by the loss of OH from MoCp₃₋ₙ(OH)ₙ, in the gas"], "method": {"program": "PySCF 2.15.1, with density fitting. Our own code converges most of its orbitals, by direct minimisation, moves the atoms, and does some of its sums in a faster order.", "structures": "Relaxed in ωB97X-D3(BJ) and def2-TZVP (def2-SVP on C and H past 12 atoms), with core potentials beyond Kr, and with diffuse s and p functions for an anion. Differences of its forces gave the harmonic vibrations. Hirshfeld's charges and spins rest on spherical, spin-restricted Hartree–Fock atoms in their ground configurations, with fractional fillings.", "search": "A neutral's shapes, conformers and spins were searched with the learned potential OrbMol-v2, and then with DFT. Each ion was relaxed in its likely spins, first in def2-SVP, from the neutral's structure, from forms that the potential proposed and, with up to 8 atoms, from stretched and bent ones. It's the lowest form that any start reached, even if its bonds changed. Other isomers weren't searched for, and may lie lower.", "energies": "Differences of single points on those structures, with all electrons and scalar relativity (X2C), in x2c-TZVPPall with diffuse s, p and d functions (on H, x2c-TZVPall with a diffuse s). Each electronic state is the lowest found in ωB97X-D3(BJ), and the other methods start from it. Open shells are unrestricted, and so is a singlet where that was found to lower it. The main method is ωB97M-V, whose VV10 term is added after convergence, and B2GP-PLYP is a double hybrid. Each species has the spin that is lowest in ωB97M-V, unless all three other functionals put another lower. PBE0, and r²SCAN more so, tend to spread a hole or an extra electron too widely, which makes such ions too stable. An anion counts only if it holds its electron, in ωB97M-V and at its own structure, since the energy of one that doesn't depends on the basis.", "shared_terms": "Every method's value includes the same spin–orbit shift, from two-component X2C with Boettger's screening, in a split-valence basis, with 30% exact and 70% non-collinear Slater exchange, whose spin part is scaled where a transition metal's spin would otherwise change. In tests that scaling itself lowered a state by up to 0.14 eV (2% of an ionisation energy), and which states had it isn't recorded. The shift can also miss much of a degenerate level's lowering, which matters most in small radicals of heavy metals. Adiabatic values and thresholds are for 0 K, with the same unscaled zero-point energies. Vertical ones have none. An affinity is positive where the anion lies below the neutral.", "neutrals_whose_search_was_refined_in_PBE0-D3(BJ)_in_dft": ["Cp", "MoCp2", "OH"]}, "checks_against_measurements": ["On 24 measured vertical ionisation energies of transition metals' compounds (d⁰ and d¹⁰ halides and oxides, metallocenes and two carbonyls), ωB97M-V is off by a mean of 0.22 eV (2.3%), which passes the limit of 5% that was set beforehand, as do its trends. It had no case like this one, so this counts as unchecked.", "On 23 measured adiabatic ionisation energies of transition metals' compounds (small oxides, carbonyls, Cp compounds and three monofluorides), ωB97M-V is off by a mean of 0.22 eV (2.9%), which passes the limit of 5% that was set beforehand, as do its trends. It had no case like this one, so this counts as unchecked.", "On 36 measured adiabatic electron affinities of transition metals' compounds (mostly oxides and carbonyls, with only two halides), ωB97M-V is off by a mean of 0.20 eV (9.8%), which passes the limit of 12% that was set beforehand, as do its trends. It had no case like this one, so this counts as unchecked.", "On 14 measured vertical detachment energies (two thirds of them of metal halides' closed-shell anions), ωB97M-V is off by a mean of 0.13 eV (2.7%), but that is too few to judge. It gave no value for 1 more. Its mean signed error is -2.0%, and its largest is 0.22 eV. Its differences between related molecules are 17% off, and 5 of the 5 that are clearly not zero have the right sign. The other methods' mean errors are PBE0-D3(BJ) 11.1% on 14, r²SCAN-D4 15.0% on 14, B2GP-PLYP-D3(BJ) 5.4% on 14, CCSD(T) 1.2% on 14.", "On 16 measured thresholds of dissociative ionisation (of halomethanes, three hydrides and three carbonyls), ωB97M-V is off by a mean of 0.25 eV (2.1%), which passes the limit of 3% that was set beforehand, as do its trends. It had no case like this one, so this counts as unchecked.", "Vertical affinities and the other thresholds have no check of their own."], "check_of_the_search": "120 of these molecules, of up to 25 atoms, were drawn at random and calculated again from other starts, with twice the search. Of 63 main-group ones, 59 kept their ionisation energies and adiabatic affinity within 0.05 eV (about 0.5% of an ionisation energy), and in 1 a value changed by over 0.2 eV or only one search found the ion. Of 57 with a transition metal, 54 kept their ionisation energies and adiabatic affinity within 0.05 eV (about 0.5% of an ionisation energy), and in none a value changed by over 0.2 eV or only one search found the ion.", "check_in_a_second_code": "Psi4 1.11 repeated ωB97M-V's single points for 56 small molecules drawn at random, from its own first guess and with no search for the electronic state. Of 99 adiabatic ionisation energies and affinities, 88 agree within 0.02 eV (about 0.2% of an ionisation energy, or 1% of an affinity), and 9 differ by over 0.1 eV. In 8 of those Psi4's total energies are the higher, as they would be if it stopped in a higher state. The median difference is 0.3 meV. ", "doubts": ["Some of these results are doubtful; see the notes after them."], "ionisation": {"vertical_ionisation_energy": {"eV": {"ωB97M-V": 5.74, "PBE0-D3(BJ)": 5.75, "r²SCAN-D4": 5.71, "B2GP-PLYP-D3(BJ)": 5.57}, "agreement": "They agree on its sign, and span 0.18 eV (3% of ωB97M-V's).", "of_which_eV": {"spin–orbit": -0.01}}, "adiabatic_ionisation_energy": {"eV": {"ωB97M-V": 5.62, "PBE0-D3(BJ)": 5.61, "r²SCAN-D4": 5.61, "B2GP-PLYP-D3(BJ)": 5.45}, "agreement": "They agree on its sign, and span 0.17 eV (3% of ωB97M-V's).", "of_which_eV": {"zero-point": 0.08, "spin–orbit": 0.0}}, "the_ion's_relaxation_from_the_neutral's_structure_in_ωB97M-V_eV": -0.2, "the_orbital_that_is_emptied_in_ωB97M-V": {"percent_on": {"Mo 4d": 66, "C 2p": 18, "O 2p": 14}, "rms_radius_Å": 1.6, "without_that_electron_it_is_a": "singlet"}}, "attachment": {"adiabatic_electron_affinity": {"eV": {"ωB97M-V": 0.67, "PBE0-D3(BJ)": 0.69, "r²SCAN-D4": 0.7, "B2GP-PLYP-D3(BJ)": 0.87}, "agreement": "They agree on its sign, and span 0.20 eV (30% of ωB97M-V's).", "of_which_eV": {"zero-point": 0.08, "spin–orbit": 0.0}}, "anion's_vertical_detachment_energy": {"eV": {"ωB97M-V": 0.97, "PBE0-D3(BJ)": 0.94, "r²SCAN-D4": 0.95, "B2GP-PLYP-D3(BJ)": 1.14}, "agreement": "They agree on its sign, and span 0.20 eV (21% of ωB97M-V's).", "of_which_eV": {"spin–orbit": -0.01}}, "the_extra_electron's_orbital_in_the_relaxed_anion_in_ωB97M-V": {"percent_on": {"Mo 4d": 65, "C 2p": 29}, "rms_radius_Å": 1.8, "without_that_electron_it_is_a": "doublet"}, "notes": ["At the neutral's structure, MoCp2(OH)⁻ isn't bound in these calculations, so no vertical affinity is given."]}, "breaking": {"a_threshold_is": "The least energy that an electron has to bring, for two parts at rest in their lowest forms. An ion can appear later than that, since no barrier or rate of breaking is calculated, and attachment happens only at the molecule's resonances, which aren't calculated either. A negative threshold means that the step gives out energy. To break a bond into neutrals or an ion pair, an electron usually has to excite the molecule first, which can take several eV more than the energy given. Only the breaks that are listed were calculated, and another, such as one within a ligand or the loss of H2 or HX, may need less.", "breaks": [{"parts": [{"species": "MoCp(OH)", "name": "(cyclopentadienyl)(hydroxo)molybdenum", "spins": {"MoCp(OH)": "triplet", "MoCp(OH)⁺": "quartet", "MoCp(OH)⁻": "doublet"}, "in_ωB97M-V_eV": {"adiabatic ionisation energy": 6.19, "adiabatic electron affinity": 0.32}}, {"species": "Cp", "name": "cyclopentadienyl radical", "spins": {"Cp": "doublet", "Cp⁺": "triplet", "Cp⁻": "singlet"}, "in_ωB97M-V_eV": {"adiabatic ionisation energy": 8.32, "adiabatic electron affinity": 1.78}}], "thresholds": [{"bond dissociation energy at 0 K": "MoCp2(OH) → MoCp(OH) + Cp", "eV": {"ωB97M-V": 3.22, "PBE0-D3(BJ)": 3.1, "r²SCAN-D4": 3.09, "B2GP-PLYP-D3(BJ)": 3.4}, "agreement": "They agree on its sign, and span 0.31 eV (10% of ωB97M-V's).", "of_which_eV": {"zero-point": -0.25, "spin–orbit": 0.0}}, {"dissociative ionisation": "e⁻ + MoCp2(OH) → MoCp(OH)⁺ + Cp + 2 e⁻", "eV": {"ωB97M-V": 9.41, "PBE0-D3(BJ)": 9.17, "r²SCAN-D4": 9.14, "B2GP-PLYP-D3(BJ)": 9.56}, "agreement": "They agree on its sign, and span 0.42 eV (4% of ωB97M-V's).", "of_which_eV": {"zero-point": -0.18, "spin–orbit": 0.0}, "dissociation_energy_of_MoCp2(OH)⁺_into_these_in_ωB97M-V_eV": 3.78}, {"dissociative ionisation": "e⁻ + MoCp2(OH) → MoCp(OH) + Cp⁺ + 2 e⁻", "eV": {"ωB97M-V": 11.54, "PBE0-D3(BJ)": 11.35, "r²SCAN-D4": 11.29, "B2GP-PLYP-D3(BJ)": 11.59}, "agreement": "They agree on its sign, and span 0.30 eV (3% of ωB97M-V's).", "of_which_eV": {"zero-point": -0.17, "spin–orbit": 0.0}, "dissociation_energy_of_MoCp2(OH)⁺_into_these_in_ωB97M-V_eV": 5.92}, {"dissociative attachment": "e⁻ + MoCp2(OH) → MoCp(OH)⁻ + Cp", "eV": {"ωB97M-V": 2.9, "PBE0-D3(BJ)": 2.91, "r²SCAN-D4": 2.83, "B2GP-PLYP-D3(BJ)": 3.49}, "agreement": "They agree on its sign, and span 0.66 eV (23% of ωB97M-V's).", "of_which_eV": {"zero-point": -0.29, "spin–orbit": 0.0}, "dissociation_energy_of_MoCp2(OH)⁻_into_these_in_ωB97M-V_eV": 3.57}, {"dissociative attachment": "e⁻ + MoCp2(OH) → MoCp(OH) + Cp⁻", "eV": {"ωB97M-V": 1.44, "PBE0-D3(BJ)": 1.37, "r²SCAN-D4": 1.4, "B2GP-PLYP-D3(BJ)": 1.57}, "agreement": "They agree on its sign, and span 0.20 eV (14% of ωB97M-V's).", "of_which_eV": {"zero-point": -0.24, "spin–orbit": 0.0}, "dissociation_energy_of_MoCp2(OH)⁻_into_these_in_ωB97M-V_eV": 2.11}, {"ion pair": "e⁻ + MoCp2(OH) → MoCp(OH)⁺ + Cp⁻ + e⁻", "eV": {"ωB97M-V": 7.62, "PBE0-D3(BJ)": 7.44, "r²SCAN-D4": 7.46, "B2GP-PLYP-D3(BJ)": 7.72}, "agreement": "They agree on its sign, and span 0.28 eV (4% of ωB97M-V's).", "of_which_eV": {"zero-point": -0.18, "spin–orbit": 0.0}}]}, {"parts": [{"species": "MoCp2", "name": "bis(cyclopentadienyl)molybdenum", "spins": {"MoCp2": "triplet", "MoCp2⁺": "quartet", "MoCp2⁻": "doublet"}, "in_ωB97M-V_eV": {"adiabatic ionisation energy": 5.86, "adiabatic electron affinity": 0.45}}, {"species": "OH", "name": "hydroxyl radical", "spins": {"OH": "doublet", "OH⁺": "triplet", "OH⁻": "singlet"}, "in_ωB97M-V_eV": {"adiabatic ionisation energy": 12.98, "adiabatic electron affinity": 1.7}}], "thresholds": [{"bond dissociation energy at 0 K": "MoCp2(OH) → MoCp2 + OH", "eV": {"ωB97M-V": 3.13, "PBE0-D3(BJ)": 3.02, "r²SCAN-D4": 3.18, "B2GP-PLYP-D3(BJ)": 3.23}, "agreement": "They agree on its sign, and span 0.21 eV (7% of ωB97M-V's).", "of_which_eV": {"zero-point": -0.19, "spin–orbit": 0.0}}, {"dissociative ionisation": "e⁻ + MoCp2(OH) → MoCp2⁺ + OH + 2 e⁻", "eV": {"ωB97M-V": 8.99, "PBE0-D3(BJ)": 8.82, "r²SCAN-D4": 9.02, "B2GP-PLYP-D3(BJ)": 9.13}, "agreement": "They agree on its sign, and span 0.31 eV (3% of ωB97M-V's).", "of_which_eV": {"zero-point": -0.12, "spin–orbit": 0.0}, "dissociation_energy_of_MoCp2(OH)⁺_into_these_in_ωB97M-V_eV": 3.37}, {"dissociative ionisation": "e⁻ + MoCp2(OH) → MoCp2 + OH⁺ + 2 e⁻", "eV": {"ωB97M-V": 16.11, "PBE0-D3(BJ)": 15.97, "r²SCAN-D4": 16.18, "B2GP-PLYP-D3(BJ)": 16.16}, "agreement": "They agree on its sign, and span 0.21 eV (1% of ωB97M-V's).", "of_which_eV": {"zero-point": -0.23, "spin–orbit": 0.0}, "dissociation_energy_of_MoCp2(OH)⁺_into_these_in_ωB97M-V_eV": 10.48}, {"dissociative attachment": "e⁻ + MoCp2(OH) → MoCp2⁻ + OH", "eV": {"ωB97M-V": 2.68, "PBE0-D3(BJ)": 2.53, "r²SCAN-D4": 2.68, "B2GP-PLYP-D3(BJ)": 2.47}, "agreement": "They agree on its sign, and span 0.21 eV (8% of ωB97M-V's).", "of_which_eV": {"zero-point": -0.29, "spin–orbit": 0.0}, "dissociation_energy_of_MoCp2(OH)⁻_into_these_in_ωB97M-V_eV": 3.35}, {"dissociative attachment": "e⁻ + MoCp2(OH) → MoCp2 + OH⁻", "eV": {"ωB97M-V": 1.43, "PBE0-D3(BJ)": 1.44, "r²SCAN-D4": 1.57, "B2GP-PLYP-D3(BJ)": 1.49}, "agreement": "They agree on its sign, and span 0.14 eV (10% of ωB97M-V's).", "of_which_eV": {"zero-point": -0.19, "spin–orbit": 0.0}, "dissociation_energy_of_MoCp2(OH)⁻_into_these_in_ωB97M-V_eV": 2.1}, {"ion pair": "e⁻ + MoCp2(OH) → MoCp2⁺ + OH⁻ + e⁻", "eV": {"ωB97M-V": 7.29, "PBE0-D3(BJ)": 7.24, "r²SCAN-D4": 7.41, "B2GP-PLYP-D3(BJ)": 7.39}, "agreement": "They agree on its sign, and span 0.17 eV (2% of ωB97M-V's).", "of_which_eV": {"zero-point": -0.12, "spin–orbit": 0.0}}]}], "notes": ["In ωB97M-V the lowest dissociative ionisation here is e⁻ + MoCp2(OH) → MoCp2⁺ + OH + 2 e⁻, at 8.99 eV. It's the lowest in the other methods too.", "In ωB97M-V the lowest dissociative attachment here is e⁻ + MoCp2(OH) → MoCp2 + OH⁻, at 1.43 eV. Another is lower in PBE0-D3(BJ) and r²SCAN-D4."]}, "structures": [{"species": "MoCp2(OH)", "spin": "doublet", "⟨S²⟩_in_ωB97M-V": 0.76, "spins_relaxed": ["doublet", "quartet"], "starts_relaxed": {"by the learned potential": 38, "by DFT": 3}, "in_ωB97X-D3(BJ)": {"parts": [{"part": "Mo", "count": 1, "Hirshfeld_charge_e": 0.44, "Hirshfeld_spin": 0.7}, {"part": "Cp", "count": 2, "distances_Å": {"Mo–C": [2.263, 2.295, 2.297, 2.315, 2.315]}, "Hirshfeld_charge_e": -0.08, "Hirshfeld_spin": 0.09}, {"part": "OH", "count": 1, "distances_Å": {"Mo–O": 2.011}, "Hirshfeld_charge_e": -0.29, "Hirshfeld_spin": 0.14}], "angles_degrees": {"Cp–Mo–Cp": [145], "Cp–Mo–O": [105, 111]}, "zero_point_energy_eV": 5.006, "atoms_Å": "Mo 0.000 0.000 0.000; C 1.412 1.601 -0.846; C 2.193 0.740 -0.040; C 1.722 0.822 1.311; C 0.643 1.735 1.358; C 0.452 2.218 0.022; H 1.546 1.792 -1.909; H 2.990 0.091 -0.402; H 2.098 0.246 2.156; H 0.094 2.043 2.246; H -0.279 2.964 -0.279; C -1.909 -1.307 0.191; C -1.447 -1.396 -1.159; C -1.501 -0.111 -1.744; C -1.999 0.780 -0.736; C -2.255 0.036 0.463; H -1.911 -2.125 0.909; H -1.042 -2.292 -1.624; H -1.251 0.146 -2.771; H -2.194 1.841 -0.873; H -2.670 0.424 1.391; O 0.818 -1.801 0.362; H 1.725 -1.802 0.675"}}, {"species": "MoCp2(OH)⁺", "spin": "singlet", "spins_relaxed": ["singlet", "triplet"], "electronic_energies_of_other_low_spins_over_this_one_eV": {"triplet": {"ωB97M-V": 0.42, "PBE0-D3(BJ)": 0.29, "r²SCAN-D4": 0.27, "B2GP-PLYP-D3(BJ)": 0.54}}, "starts_relaxed": {"by the learned potential": 60, "by DFT": 6}, "in_ωB97X-D3(BJ)": {"parts": [{"part": "Mo", "count": 1, "Hirshfeld_charge_e": 0.6}, {"part": "Cp", "count": 2, "distances_Å": {"Mo–C": [2.268, 2.284, 2.285, 2.331, 2.331]}, "Hirshfeld_charge_e": 0.26}, {"part": "OH", "count": 1, "distances_Å": {"Mo–O": 1.883}, "Hirshfeld_charge_e": -0.12}], "angles_degrees": {"Cp–Mo–Cp": [140], "Cp–Mo–O": [108, 113]}, "zero_point_energy_eV": 5.09, "atoms_Å": "Mo 0.000 0.000 0.000; C 1.321 1.648 -0.872; C 2.168 0.854 -0.054; C 1.708 0.927 1.286; C 0.565 1.768 1.331; C 0.351 2.241 -0.002; H 1.443 1.833 -1.938; H 2.999 0.246 -0.415; H 2.123 0.386 2.137; H 0.014 2.061 2.224; H -0.387 2.981 -0.296; C -1.977 -1.242 0.140; C -1.516 -1.320 -1.195; C -1.478 -0.008 -1.743; C -1.971 0.875 -0.731; C -2.237 0.120 0.455; H -2.036 -2.077 0.839; H -1.162 -2.225 -1.690; H -1.212 0.256 -2.765; H -2.164 1.936 -0.860; H -2.645 0.499 1.390; O 0.773 -1.677 0.365; H 1.666 -1.848 0.687"}}, {"species": "MoCp2(OH)⁻", "spin": "singlet", "spins_relaxed": ["singlet", "triplet", "quintet"], "starts_relaxed": {"by the learned potential": 90, "by DFT": 7}, "in_ωB97X-D3(BJ)": {"parts": [{"part": "Mo", "count": 1, "Hirshfeld_charge_e": 0.39}, {"part": "Cp", "count": 2, "distances_Å": {"Mo–C": [2.216, 2.218, 2.31, 2.314, 2.325]}, "Hirshfeld_charge_e": -0.51}, {"part": "OH", "count": 1, "distances_Å": {"Mo–O": 2.097}, "Hirshfeld_charge_e": -0.37}], "angles_degrees": {"Cp–Mo–Cp": [147], "Cp–Mo–O": [107]}, "zero_point_energy_eV": 4.927, "atoms_Å": "Mo 0.000 0.000 0.000; C 2.309 0.001 -0.067; C 1.921 0.591 1.169; C 1.149 1.764 0.961; C 1.026 1.910 -0.468; C 1.736 0.830 -1.099; H 2.961 -0.860 -0.209; H 2.086 0.138 2.146; H 0.766 2.439 1.725; H 0.530 2.736 -0.978; H 1.878 0.694 -2.171; C -1.575 0.749 -1.370; C -2.291 0.229 -0.231; C -2.005 -1.162 -0.192; C -1.156 -1.546 -1.269; C -0.879 -0.337 -2.006; H -1.610 1.781 -1.720; H -2.950 0.780 0.437; H -2.297 -1.818 0.626; H -0.837 -2.555 -1.525; H -0.297 -0.277 -2.925; O -0.128 -1.098 1.782; H 0.311 -1.933 1.592"}}], "notes_on_the_results": {"doubts": ["In the reference determinant of B2GP-PLYP-D3(BJ), MoCp(OH)⁻ is a mixture of spins (⟨S²⟩ is 1.63, against 0.75 for a pure doublet), which makes B2GP-PLYP-D3(BJ) less sure.", "In B2GP-PLYP-D3(BJ), MoCp(OH)⁻ slid away from the electronic state that it started in."]}, "run_times": ["search over shapes, conformers and spins, with the learned potential OrbMol-v2, 2 runs (13 to 23 atoms): 77 to 207 s each on 4 vCPUs (AMD EPYC, Intel Xeon).", "ωB97X-D3(BJ) relaxations of a neutral species, with its vibrations, and its single points in four functionals and with spin–orbit coupling, and its ions at that structure, its Hartree–Fock orbitals and its dipole in small fields, in PySCF, 2 runs (21 to 23 atoms): 2,589 to 3,167 s each on 16 vCPUs (AMD EPYC).", "search over the ions' shapes, conformers and spins, with the learned potential OrbMol-v2, 4 runs (10 to 23 atoms): 28 to 402 s each on 4 vCPUs (AMD EPYC, Intel Xeon).", "ωB97X-D3(BJ) relaxations of a cation, with its vibrations, and its single points in four functionals and with spin–orbit coupling, in PySCF, 2 runs (21 to 23 atoms): 1,775 to 2,864 s each on 16 vCPUs (AMD EPYC).", "ωB97X-D3(BJ) relaxations of an anion, with its vibrations, and its single points in four functionals and with spin–orbit coupling, in PySCF, 2 runs (21 to 23 atoms): 2,529 to 7,175 s each on 16 vCPUs (AMD EPYC).", "ωB97X-D3(BJ) relaxations of a neutral species, with its vibrations, and its single points in four functionals and with spin–orbit coupling, and its ions at that structure, its Hartree–Fock orbitals and its dipole in small fields, in PySCF (13 atoms): 1,822 s on 8 vCPUs (AMD EPYC).", "ωB97X-D3(BJ) relaxations of a cation, with its vibrations, and its single points in four functionals and with spin–orbit coupling, in PySCF (13 atoms): 815 s on 8 vCPUs (AMD EPYC).", "ωB97X-D3(BJ) relaxations of an anion, with its vibrations, and its single points in four functionals and with spin–orbit coupling, in PySCF (13 atoms): 919 s on 8 vCPUs (AMD EPYC).", "ωB97X-D3(BJ) relaxations of a neutral species, with its vibrations, and its single points in four functionals and with spin–orbit coupling, and its ions at that structure, its Hartree–Fock orbitals and its dipole in small fields, in PySCF, 2 runs (2 to 10 atoms): 21 to 519 s each on 4 vCPUs (AMD EPYC).", "ωB97X-D3(BJ) relaxations of a cation, with its vibrations, and its single points in four functionals and with spin–orbit coupling, in PySCF, 2 runs (2 to 10 atoms): 16 to 537 s each on 4 vCPUs (AMD EPYC).", "ωB97X-D3(BJ) relaxations of an anion, with its vibrations, and its single points in four functionals and with spin–orbit coupling, in PySCF, 2 runs (2 to 10 atoms): 16 to 441 s each on 4 vCPUs (AMD EPYC)."]}